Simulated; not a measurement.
{"formula": "K2PbNp3S8", "space_group": "R3m", "property": "altermagnetism and spin splitting", "method": {"name": "r²SCAN+rVV10", "program": "dft", "known_error": "Its classing of a given order agreed with a second analysis for all 137 antiferromagnets in our tests, so it is as sure as the calculated order and structure."}, "notes": ["These values belong to the calculated collinear order, which may well not be the real one, and another order would have others.", "In the calculated order, spins are parallel out to 4.02 Å, and opposed in 2/3 of the Np–Np pairs at 4.11 Å. The real crystal's pattern can be another.", "The values leave out spin–orbit coupling.", "The remaining notes are on the crystal's structure and ground state.", "A partly filled 5f shell has several states in r²SCAN, and a calculation can end in one that is up to 0.1 eV per atom above the lowest, with another gap and another ranking of the magnetic orders.", "The moments on neptunium are the spins alone, without the orbital moment, which opposes the spin and is usually as large or larger. The real moments on neptunium, and their order, may be quite different, or they may vanish.", "r²SCAN puts the filled 5f levels of neptunium too high and the empty ones too low, so the real gap may be much wider than r²SCAN's.", "With spin–orbit coupling a gap in r²SCAN+rVV10 is usually too narrow, so it needn't be nearer the real one than the gap without.", "r²SCAN+rVV10 can choose the wrong magnetic order, or give one to a crystal that really has none."], "structure": {"cell": {"a": 8.127, "c": 22.457}, "sites": [["K", "3a", 0, 0, 0], ["K", "3a", 0, 0, 0.3655], ["Pb", "3a", 0, 0, 0.6152], ["Np", "9b", 0.1686, 0.8314, 0.8313], ["S", "3a", 0, 0, 0.2294], ["S", "3a", 0, 0, 0.7694], ["S", "9b", 0.1519, 0.8481, 0.103], ["S", "9b", 0.1756, 0.8244, 0.5643]], "relaxed_in": "r²SCAN+rVV10", "starting_structure": "a calculated one from the Alexandria database"}, "values": {"is_altermagnet": false, "largest_spin_moment_within_a_sphere_μB": 2.91}, "ground_state": {"method": "r²SCAN+rVV10", "program": "dft", "energy_above_hull_meV_per_atom": 101, "magnetic_order": "antiferromagnetic"}, "notes_on_the_results": {"notes": ["It isn't an altermagnet, since a translation takes one spin's atoms to the other's, which makes the two spins' bands the same at every k-point. None of the orders that were searched is one."]}}